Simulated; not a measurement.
{"material": "amorphous SiO₂/largely crystalline HfO₂ with an oxide layer of 50% Cs and 50% Sc", "family": "dipole layers between amorphous silica and largely crystalline hafnia", "design": {"dopant": "Cs", "codopant": "Sc", "share": 50}, "added_cations_1e14_per_cm2": {"Cs": 3.63, "Sc": 3.63}, "method": "Learned potentials made this structure. NEP89 quenched the two films, and PET-MAD relaxed them, and then, with every mass set to 25 u, melted the middle of the stack at 5000 K, held it at 3200 K for 4.5 ps, cooled it to 1400 K in 9 ps and then to 100 K, and relaxed it. r²SCAN at 500 eV (PAW, Γ point, dipole correction) then relaxed it for up to 12 steps, towards 0.12 eV/Å. Atoms tagged 0 stayed where the potentials put them, and those tagged 2 moved as one body. The undoped stacks' and crystalline oxides' values were calculated beforehand in the DFT code, with the same PAW files. A threshold shift is the vacuum step of a blank, which is the same stack with a layer of HfO₂, less this stack's.", "check_against_measurements": "This method missed its check: for six elements, differences between mean shifts were 0.32 V off, where 0.25 was allowed and predicting no change gives 0.44. That supports a large change's direction, and not its size. The other quantities are unchecked. No measured shift was compared for Cs. Measured with Sc alone, in other stacks: −0.05 V for a whole film of its oxide, with fixed charge taken out (Adachi et al., ECS Transactions 11(4), 157, 2007).", "limits": "There is no silicon channel, gate metal or fixed charge, and the layer was put at the interface by hand. The potentials have no explicit long-range electrostatics. PET-MAD's energies favour large dipoles more than r²SCAN's do, so it probably exaggerates differences between layers. The slab's free faces can set its gap. The melt's height is fixed by an assumed volume for each oxide, which the added thickness mostly repeats.", "note": "This is one small glass. Its step scatters from glass to glass by 0.6 to 1.2 V, depending on the layer, so only the mean of many is a prediction. A state's shares are as the DFT code divides it among the atoms, and another division would give other shares.", "zero_of_the_shifts": "The blank only adds HfO₂ to HfO₂, which should shift nothing, yet its vacuum step lies 0.26 ± 0.05 V from that of the stack with no layer, for an unknown cause. So the zero of these shifts is unsure by about that much, and those from the blank were mostly more negative than the measured ones.", "threshold_shift_of_all_cells_V": {"mean": -1.004, "standard_error": 0.094, "cells": 127, "mean_from_the_stack_with_no_layer": -0.738}, "r2SCAN": {"vacuum_step_hafnia_less_silica_eV": 0.501, "slab_gap_eV": 3.541, "highest_filled_state_shares": {"O": 0.95, "Si": 0.0, "Hf": 0.05, "Sc": 0.0, "Cs": 0.0}, "lowest_empty_state_shares": {"O": 0.68, "Si": 0.3, "Hf": 0.0, "Sc": 0.0, "Cs": 0.02}, "threshold_shift_V": -2.326, "largest_force_left_eV_per_angstrom": 0.272, "dopants": {"Cs": {"effective_coordination_number": 6.95, "oxygen_bond_angstrom": 3.192, "share_of_its_oxygens_on_Si": 0.8, "share_of_its_oxygens_on_Hf": 0.2}, "Sc": {"effective_coordination_number": 4.33, "oxygen_bond_angstrom": 2.036, "share_of_its_oxygens_on_Si": 0.47, "share_of_its_oxygens_on_Hf": 0.47}}, "Si_O_Si_bridges": 43, "oxygens_on_one_Si": 9, "O_O_bonds": 0}, "structure_from_the_learned_potentials": {"cell_angstrom": [10.5, 10.5, 29.0], "elements": "O Si O O O O O O Si Si O O O Si O O O Si O O Si O O O Si Si O Si Si Si Si O O O O O O Si Si O Si O Si O O O O O Si Si O O O Si O O O Si O O Si O Si O O Si Si O O O O O Hf O O O Hf O O O O O O O O O Hf O Hf O O O O O O O Hf O O O O O Hf O Hf O O O Hf O Hf Hf Hf O O O Hf O Hf Hf O O O Hf Hf O Hf O Hf O O Hf O O O Hf O Hf Hf Hf O Hf O O O Sc O O Sc Cs Cs Cs Cs O O O O Sc Sc O", "tags": "1100001100011111010100011011000110001000100101011100010010010101011010002121112222112222121221221112211112122222121211112112212221221111121221111111111111111111", "positions_angstrom": [[3.256, 4.596, 11.096], [0.383, 1.607, 8.811], [7.84, 9.416, 5.522], [8.157, 5.403, 7.311], [1.144, 0.239, 5.769], [3.814, 4.537, 5.509], [6.6, 9.01, 10.278], [6.961, 0.936, 9.437], [5.002, 1.686, 6.044], [2.759, 5.348, 6.472], [5.724, 2.92, 5.298], [5.848, 4.188, 11.949], [4.522, 0.15, 9.9], [6.268, 1.015, 13.356], [6.74, 6.133, 13.999], [5.804, 8.325, 12.649], [7.448, 3.324, 8.82], [9.907, 4.896, 11.308], [1.737, 1.59, 7.891], [5.032, 1.245, 12.269], [8.158, 5.497, 5.684], [0.932, 2.723, 5.571], [3.029, 6.828, 5.89], [9.363, 4.86, 9.711], [9.952, 8.046, 11.602], [9.995, 9.21, 8.574], [9.966, 8.627, 10.04], [2.32, 3.557, 11.924], [6.322, 9.556, 6.088], [4.019, 7.942, 6.506], [8.679, 4.283, 8.362], [5.168, 5.782, 9.908], [10.348, 6.468, 11.501], [1.177, 5.092, 6.371], [6.14, 9.698, 7.706], [0.122, 8.522, 5.526], [2.604, 3.496, 13.505], [4.744, 5.787, 8.368], [5.435, 4.437, 5.753], [9.903, 0.354, 8.624], [5.483, 7.042, 13.613], [5.652, 0.36, 5.428], [0.051, 3.935, 6.148], [4.434, 6.277, 12.57], [9.838, 3.474, 7.543], [5.062, 2.689, 9.955], [8.956, 8.503, 7.562], [0.153, 2.391, 10.076], [4.32, 1.549, 10.862], [6.244, 2.296, 8.926], [4.578, 7.365, 7.942], [5.369, 8.294, 5.674], [9.338, 4.465, 5.195], [7.028, 8.974, 11.872], [8.583, 6.984, 5.284], [2.973, 9.179, 6.415], [0.811, 4.106, 11.682], [1.333, 9.26, 6.372], [5.412, 1.902, 7.589], [2.802, 2.053, 11.23], [9.041, 8.372, 5.94], [7.222, 10.428, 12.546], [1.845, 1.586, 6.271], [8.382, 8.136, 12.032], [5.596, 4.886, 7.315], [4.738, 5.158, 11.404], [6.011, 10.131, 9.29], [3.397, 1.702, 5.861], [0.459, 8.831, 12.524], [3.217, 5.222, 8.055], [0.969, 8.95, 7.929], [6.674, 5.241, 5.054], [6.477, 7.691, 23.52], [1.55, 0.569, 18.208], [10.433, 5.952, 23.893], [1.311, 5.886, 19.884], [8.149, 9.364, 18.329], [6.589, 9.522, 19.599], [2.375, 9.448, 23.94], [5.18, 9.44, 23.889], [2.694, 4.193, 22.116], [10.474, 4.204, 21.93], [4.105, 9.415, 20.297], [7.264, 9.365, 16.596], [2.376, 5.943, 23.934], [7.95, 0.694, 22.129], [6.476, 0.692, 23.516], [7.622, 9.445, 23.946], [0.263, 4.129, 19.787], [10.48, 0.695, 21.933], [4.072, 4.144, 18.354], [10.426, 2.456, 23.884], [2.7, 0.693, 22.125], [1.554, 4.065, 18.159], [5.23, 7.685, 21.931], [7.952, 7.698, 22.135], [2.772, 9.46, 18.719], [9.306, 4.202, 18.347], [6.631, 2.466, 20.193], [5.223, 4.19, 21.923], [2.37, 2.448, 23.935], [4.084, 0.594, 18.257], [5.455, 0.781, 19.73], [9.121, 0.706, 18.34], [2.782, 2.378, 18.452], [10.482, 7.709, 21.94], [1.71, 7.749, 18.235], [7.946, 4.199, 22.123], [3.814, 5.942, 22.406], [7.617, 2.445, 23.935], [9.064, 5.948, 22.419], [1.226, 4.197, 23.513], [2.715, 5.767, 18.255], [5.229, 0.687, 21.928], [1.355, 9.425, 20.16], [5.179, 5.936, 23.885], [5.427, 7.673, 19.769], [6.505, 1.435, 17.889], [0.255, 7.673, 19.797], [8.045, 5.875, 18.791], [5.175, 2.443, 23.882], [9.314, 7.618, 18.281], [4.302, 8.111, 18.048], [1.232, 7.698, 23.523], [1.226, 0.697, 23.518], [4.074, 6.076, 20.071], [3.815, 9.444, 22.412], [7.622, 5.941, 23.944], [9.06, 2.448, 22.41], [6.618, 5.959, 20.222], [10.432, 9.456, 23.904], [3.81, 2.444, 22.405], [4.064, 2.389, 20.199], [6.843, 4.249, 18.321], [6.724, 7.285, 18.101], [8.006, 2.54, 18.714], [9.332, 2.424, 20.29], [6.472, 4.192, 23.511], [0.153, 0.644, 19.788], [9.068, 9.448, 22.424], [2.7, 7.696, 22.128], [5.424, 4.225, 19.816], [1.328, 2.367, 19.987], [9.342, 5.964, 20.324], [4.778, 7.65, 14.922], [7.059, 4.203, 13.438], [9.349, 9.402, 20.238], [3.331, 2.372, 16.399], [5.72, 8.189, 16.559], [0.175, 6.727, 15.028], [9.847, 1.356, 12.59], [2.76, 8.043, 10.653], [2.698, 10.5, 14.165], [5.513, 0.578, 14.723], [2.806, 5.622, 16.288], [8.814, 4.432, 12.377], [5.442, 3.595, 15.203], [3.506, 4.052, 15.26], [5.342, 1.903, 16.219], [7.28, 2.216, 13.628]]}, "structure_after_r2SCAN": {"cell_angstrom": [10.5, 10.5, 29.0], "elements": "O Si O O O O O O Si Si O O O Si O O O Si O O Si O O O Si Si O Si Si Si Si O O O O O O Si Si O Si O Si O O O O O Si Si O O O Si O O O Si O O Si O Si O O Si Si O O O O O Hf O O O Hf O O O O O O O O O Hf O Hf O O O O O O O Hf O O O O O Hf O Hf O O O Hf O Hf Hf Hf O O O Hf O Hf Hf O O O Hf Hf O Hf O Hf O O Hf O O O Hf O Hf Hf Hf O Hf O O O Sc O O Sc Cs Cs Cs Cs O O O O Sc Sc O", "tags": "1100001100011111010100011011000110001000100101011100010010010101011010002121112222112222121221221112211112122222121211112112212221221111121221111111111111111111", "positions_angstrom": [[3.204, 4.462, 10.897], [0.399, 1.587, 8.833], [7.84, 9.416, 5.522], [8.157, 5.403, 7.311], [1.144, 0.239, 5.769], [3.814, 4.537, 5.509], [6.741, 8.875, 10.071], [6.996, 0.907, 9.418], [5.002, 1.686, 6.044], [2.759, 5.348, 6.472], [5.724, 2.92, 5.298], [5.743, 4.247, 11.981], [4.568, 0.062, 9.825], [6.407, 0.881, 13.037], [6.372, 6.165, 14.167], [5.806, 7.98, 12.234], [7.448, 3.324, 8.82], [9.935, 4.878, 11.302], [1.737, 1.59, 7.891], [5.018, 1.112, 12.164], [8.158, 5.497, 5.684], [0.932, 2.723, 5.571], [3.029, 6.828, 5.89], [9.367, 4.834, 9.712], [10.001, 7.959, 11.557], [9.995, 9.21, 8.574], [9.982, 8.616, 10.026], [2.306, 3.418, 11.765], [6.322, 9.556, 6.088], [4.019, 7.942, 6.506], [8.679, 4.283, 8.362], [5.136, 5.786, 9.91], [10.504, 6.419, 11.394], [1.177, 5.092, 6.371], [6.14, 9.698, 7.706], [0.122, 8.522, 5.526], [2.728, 3.31, 13.298], [4.744, 5.787, 8.368], [5.435, 4.437, 5.753], [9.903, 0.354, 8.624], [5.218, 7.04, 13.43], [5.652, 0.36, 5.428], [0.051, 3.935, 6.148], [4.137, 6.196, 12.508], [9.838, 3.474, 7.543], [5.092, 2.635, 9.955], [8.956, 8.503, 7.562], [0.151, 2.346, 10.107], [4.317, 1.454, 10.769], [6.27, 2.265, 8.922], [4.578, 7.365, 7.942], [5.369, 8.294, 5.674], [9.338, 4.465, 5.195], [7.087, 8.732, 11.67], [8.583, 6.984, 5.284], [2.973, 9.179, 6.415], [0.798, 4.027, 11.696], [1.333, 9.26, 6.372], [5.412, 1.902, 7.589], [2.776, 1.921, 11.048], [9.041, 8.372, 5.94], [7.265, 10.207, 12.27], [1.845, 1.586, 6.271], [8.419, 7.889, 11.93], [5.596, 4.886, 7.315], [4.606, 5.118, 11.346], [6.074, 10.084, 9.27], [3.397, 1.702, 5.861], [0.475, 8.778, 12.478], [3.217, 5.222, 8.055], [0.969, 8.95, 7.929], [6.674, 5.241, 5.054], [7.014, 7.196, 22.899], [2.087, 0.092, 17.604], [10.97, 5.457, 23.272], [1.849, 5.45, 19.33], [8.635, 8.868, 17.662], [7.126, 9.012, 18.999], [2.912, 8.953, 23.32], [5.717, 8.944, 23.269], [3.231, 3.698, 21.496], [11.012, 3.709, 21.309], [4.648, 8.949, 19.668], [7.693, 8.806, 15.961], [2.913, 5.447, 23.314], [8.487, 0.199, 21.508], [7.013, 0.196, 22.896], [8.159, 8.949, 23.326], [0.784, 3.685, 19.181], [11.018, 0.2, 21.312], [4.642, 3.636, 17.737], [10.963, 1.96, 23.263], [3.237, 0.198, 21.504], [2.123, 3.65, 17.618], [5.768, 7.19, 21.311], [8.49, 7.203, 21.515], [3.314, 8.972, 18.111], [9.857, 3.702, 17.713], [7.174, 1.97, 19.597], [5.76, 3.695, 21.303], [2.907, 1.952, 23.314], [4.636, 0.16, 17.624], [5.998, 0.274, 19.142], [9.669, 0.194, 17.69], [3.26, 1.922, 17.937], [11.02, 7.214, 21.32], [2.205, 7.292, 17.633], [8.484, 3.704, 21.503], [4.351, 5.447, 21.786], [8.154, 1.949, 23.314], [9.602, 5.453, 21.799], [1.763, 3.701, 22.892], [3.294, 5.376, 17.79], [5.766, 0.192, 21.308], [1.902, 8.952, 19.544], [5.716, 5.44, 23.264], [5.993, 7.179, 19.173], [7.083, 0.86, 17.356], [0.757, 7.216, 19.177], [8.576, 5.371, 18.162], [5.712, 1.948, 23.262], [9.827, 7.133, 17.638], [4.802, 7.507, 17.516], [1.769, 7.203, 22.902], [1.764, 0.202, 22.897], [4.627, 5.555, 19.501], [4.353, 8.948, 21.791], [8.159, 5.446, 23.324], [9.597, 1.953, 21.789], [7.17, 5.439, 19.604], [10.969, 8.961, 23.283], [4.347, 1.949, 21.785], [4.599, 1.895, 19.6], [7.386, 3.718, 17.69], [7.254, 6.784, 17.513], [8.562, 2.029, 18.121], [9.862, 1.925, 19.668], [7.009, 3.697, 22.891], [0.672, 0.142, 19.168], [9.606, 8.953, 21.803], [3.238, 7.201, 21.508], [5.983, 3.716, 19.211], [1.821, 1.892, 19.403], [9.878, 5.467, 19.684], [4.612, 7.968, 14.568], [7.05, 4.088, 13.387], [9.879, 8.91, 19.597], [3.691, 1.958, 15.897], [6.196, 7.552, 15.906], [0.942, 6.446, 14.667], [10.017, 1.195, 12.73], [2.753, 8.106, 10.575], [2.836, 10.294, 14.183], [5.88, 0.362, 14.452], [3.402, 5.34, 15.82], [8.824, 4.557, 12.396], [5.866, 3.296, 14.916], [3.906, 3.705, 14.917], [5.711, 1.542, 15.974], [7.393, 2.13, 13.05]]}, "run_times": ["melt and quench of 2 cells with the learned potential PET-MAD, 64 runs (160 atoms): 2,066 to 4,854 s each on 4 vCPUs (AMD EPYC, Intel Xeon).", "r²SCAN relaxation, 127 runs (160 atoms): 124 to 1,353 s each on 16 vCPUs (AMD EPYC, Intel Xeon).", "HSE06 single point, 4 runs (160 atoms): 469 to 1,361 s each on 16 vCPUs (AMD EPYC, Intel Xeon)."]}